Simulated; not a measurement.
{"formula": "RbLaO2", "space_group": "R-3m", "property": "Bader charges", "method": {"name": "r²SCAN, with Bader's analysis of the density", "program": "our DFT code", "known_error": "In our tests on over 100 crystals, our DFT code's and VASP's mean charges of an element differed by 0.01 e in the median, and by about 0.3 e at most, in perchlorates, where our DFT code's match a calculation with all the electrons."}, "notes": ["A Bader charge is not an oxidation state: in a salt it's usually smaller, and in an alloy it also counts how the atoms share the space.", "Our own script averages the atoms' charges, and gives any maximum of the density on a bond between two like atoms of a non-metal or metalloid to those atoms.", "The remaining notes are on the crystal's structure and ground state.", "The gap in r²SCAN is typically 20 to 30% too narrow, by our tests."], "values": {"mean_charges_e": {"Rb": 0.8, "La": 2.05, "O": -1.43}, "mean_basin_volumes_Å3": {"Rb": 25.4, "La": 19.5, "O": 17.1}}, "structure": {"cell": {"a": 3.738, "c": 19.607}, "sites": [["Rb", "3a", 0, 0, 0], ["La", "3b", 0, 0, 0.5], ["O", "6c", 0, 0, 0.2275]], "relaxed_in": "r²SCAN", "starting_structure": "a measured one from the Crystallography Open Database"}, "ground_state": {"method": "r²SCAN", "program": "our DFT code", "energy_above_hull_meV_per_atom": 0, "magnetic_order": "none"}, "run_times": {"this_property": ["Our DFT code, r²SCAN single point with Bader charges (4 atoms, 500 k-points): 5 s on 4 vCPUs (AMD EPYC)."]}}